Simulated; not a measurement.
{"formula": "Sr2Sc2Sb2S", "space_group": "I4/mmm", "property": "orbital make-up of the electronic states", "method": {"name": "r²SCAN+rVV10, with Löwdin's projections of the states", "program": "our DFT code", "known_error": "In our tests on 61 crystals, our DFT code and VASP agreed within 0.05 eV on a centre and 1 point on a share nine times in ten, but another choice of orbitals often changes a share by 10 to 60% of itself, and typically moves a centre by 0.1 eV, or by 0.3 for an early metal's d and 0.7 for a metal's p."}, "notes": ["Our DFT code projects the states on free atoms' orbitals, made orthogonal by Löwdin's method, and our own script averages over energy, so counts and shares are approximate.", "A shell's centre is the mean energy of the middle 80% of its filled states, over all its element's atoms, and its marks are the means around their 10% and 90% points. Its count includes its share of the bonds, so a formally empty shell has one too.", "Energies are from the Fermi level, and states are counted down to −17 eV. A shell may have gaps between its marks, so its centre is a mean and needn't be a level. Weight in a distant band can pull a mark far out, and the centre too.", "Densities of states are of both spins, and are converged to about 5%, except beside narrow peaks and in dips. Those at the Fermi level are averaged over about 0.1 eV, so beside a steep edge they take in its tail.", "The rest of the states lies in shells that aren't named, such as most elements' outer s, or in no orbital, as between the atoms. Most metals' empty p shells aren't projected on, so their neighbours' counts and shares take in part of that weight.", "The empty d shell of Sr is projected on for the shares, and not for the counts.", "The d shells of Sr and Sc are wide enough to take in part of the neighbours' states, so their weight in the filled states and at the Fermi level can be too high.", "These states are calculated without spin–orbit coupling, which would split Sb 5p."], "caution": "The crystal's structure or ground state is in some doubt; see the notes after the results.", "structure": {"cell": {"a": 4.851, "c": 16.807}, "sites": [["Sr", "4e", 0, 0, 0.1736], ["Sc", "4c", 0, 0.5, 0], ["Sb", "4e", 0, 0, 0.376], ["S", "2a", 0, 0, 0]], "relaxed_in": "r²SCAN+rVV10", "starting_structure": "a calculated one from the Alexandria database"}, "values": {"filled_shells": {"Sc 3d": {"electrons_per_atom": 2.0, "centre_eV": -2.71, "lower_mark_eV": -7.9, "upper_mark_eV": -0.1}, "Sb 5s": {"electrons_per_atom": 1.7, "centre_eV": -9.83, "lower_mark_eV": -10.1, "upper_mark_eV": -8.9}, "Sb 5p": {"electrons_per_atom": 4.5, "centre_eV": -2.95, "lower_mark_eV": -4.0, "upper_mark_eV": -2.1}, "S 3p": {"electrons_per_atom": 4.8, "centre_eV": -5.78, "lower_mark_eV": -6.6, "upper_mark_eV": -4.4}}, "states_at_the_fermi_level_per_eV_per_atom": 0.72, "mean_states_per_eV_per_atom_in_ranges_from_the_fermi_level": {"−1.5 to 0 eV": 0.19, "−0.3 to 0 eV": 0.61, "0 to 0.3 eV": 1.07, "0 to 1.5 eV": 0.92}, "shares_at_the_fermi_level_percent": {"Sc 3d": 57, "Sr 4d": 29, "Sb 5p": 4, "S 3p": 1, "the rest": 9}, "states_at_the_fermi_level_per_eV_per_atom_of_its_element": {"Sr 4d": 0.73, "Sc 3d": 1.44, "Sb 5s": 0.008, "Sb 5p": 0.091, "S 3p": 0.06}}, "ground_state": {"method": "r²SCAN+rVV10", "program": "our DFT code", "energy_above_hull_meV_per_atom": 96, "magnetic_order": "ferromagnetic"}, "notes_on_the_results": {"notes": ["Within 1.5 eV of the Fermi level the density of states, per eV and atom and averaged over about 0.1 eV, is highest (1.27) at +0.30 eV. It stays above half of that from −0.18 to +0.78 eV. Within 1.5 eV of the Fermi level it is lowest (0.011) at −1.30 eV.", "The remaining notes are on the crystal's structure and ground state.", "DFT often gives a metal weak moments that the real one lacks, so this one's may not be real."]}, "run_times": {"this_property": ["Our DFT code, r²SCAN+rVV10 single point with density of states, 4 runs (7 atoms, 14×14×14 k-mesh for the density of states, spin-polarised): from 36 s (8×8×8 k-mesh) to 73 s (12×12×12 k-mesh) on 16 vCPUs (AMD EPYC), summing to 3.5 min.", "Of these, the runs added for the analysis of the shells (methods run: r²SCAN+rVV10) used 25 vCPU-minutes.", "Of these, the runs added for the analysis of the Fermi level (methods run: r²SCAN+rVV10) used 31 vCPU-minutes.", "A calculation may also rest on runs that weren't added for it."]}}